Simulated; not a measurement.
{"material": "amorphous Si oxynitride with 77% N", "nominal_atomic_percent": {"N": 45.49, "O": 13.59, "Si": 40.92}, "how_its_cells_were_made": "The learned potential PET-MAD-S 1.6 cooled 6 melts of about 99 atoms (starting temperature 4000 to 4200 K) at 87 to 93 K/ps, with its pressure corrected to DFT's, to 45% of their starting temperature, and then to 300 K in a few ps. VASP, in r²SCAN+rVV10 without spin, then relaxed each glass's atoms and volume at 0 K. Springs kept the hot anions from pairing. So fast a quench leaves more disorder than a real glass has, and the composition may really crystallise or unmix.", "cell": "Number 5 of 6. One cell's values scatter about the glass's.", "atoms_in_the_cell": {"N": 46, "O": 13, "Si": 41}, "structure": {"method": "A learned potential's quench, last relaxed in r²SCAN+rVV10 by our DFT code.", "cubic_cell_side_angstrom": 10.404, "positions_angstrom": {"N": [[1.85, 1.34, 4.25], [4.31, 2.91, 0.21], [5.41, 0.27, 10.16], [9.18, 8.34, 2.02], [7.05, 7.74, 3.5], [3.45, 4.05, 2.57], [7.5, 8.99, 8.86], [1.49, 5.75, 5.5], [7.06, 1.06, 6.2], [9.87, 8.0, 8.01], [7.95, 5.55, 2.38], [8.14, 8.78, 6.02], [3.19, 8.04, 6.41], [9.21, 3.82, 10.04], [2.04, 8.67, 8.89], [9.77, 4.57, 5.5], [0.54, 6.97, 10.03], [5.48, 7.23, 7.81], [10.33, 9.87, 10.29], [9.29, 0.34, 7.7], [7.28, 5.86, 5.76], [3.15, 7.0, 3.67], [1.41, 2.99, 6.51], [6.17, 3.64, 5.99], [9.64, 1.65, 5.18], [0.28, 4.98, 8.24], [8.4, 3.31, 7.3], [4.38, 8.96, 1.86], [8.07, 6.07, 8.82], [1.63, 9.36, 2.31], [4.31, 9.78, 7.82], [6.87, 3.55, 9.84], [4.14, 5.61, 6.15], [5.46, 5.43, 3.92], [5.62, 9.04, 5.42], [1.61, 3.78, 0.33], [2.03, 0.28, 6.7], [10.17, 0.56, 2.53], [2.84, 1.43, 9.02], [5.25, 2.08, 8.08], [5.12, 6.24, 1.75], [0.84, 3.64, 3.53], [2.2, 1.79, 1.62], [0.41, 2.08, 8.87], [7.76, 10.32, 3.8], [8.22, 1.1, 10.09]], "O": [[6.11, 3.57, 2.21], [5.99, 7.66, 10.33], [4.91, 1.31, 2.3], [8.37, 2.7, 1.87], [4.35, 1.47, 5.57], [9.31, 7.02, 4.41], [6.89, 9.78, 1.37], [3.21, 7.14, 0.38], [5.0, 4.76, 8.64], [0.26, 5.99, 2.77], [2.85, 6.06, 8.47], [7.93, 3.5, 4.21], [3.32, 9.72, 4.25]], "Si": [[9.81, 6.43, 8.76], [4.69, 2.95, 1.89], [0.02, 9.47, 1.61], [5.19, 10.38, 1.42], [7.85, 7.34, 5.12], [2.67, 2.37, 0.04], [4.89, 8.54, 6.77], [4.69, 7.55, 0.86], [2.93, 6.66, 5.43], [8.62, 1.66, 6.7], [0.79, 2.51, 4.91], [3.01, 0.59, 5.23], [2.7, 9.29, 7.47], [1.69, 1.69, 7.7], [7.72, 9.04, 2.66], [8.07, 4.26, 8.79], [3.08, 8.66, 3.04], [1.86, 3.48, 2.12], [5.31, 3.31, 9.28], [0.38, 3.72, 9.53], [8.69, 9.13, 7.55], [4.33, 5.94, 7.8], [1.53, 0.68, 2.72], [8.1, 2.71, 0.27], [8.02, 4.22, 5.74], [9.74, 0.81, 9.3], [4.46, 0.74, 8.76], [6.78, 7.38, 8.92], [5.66, 5.14, 5.53], [7.62, 3.88, 2.71], [5.66, 2.1, 6.4], [0.69, 4.62, 6.62], [9.12, 0.89, 3.79], [0.4, 5.2, 4.23], [4.07, 5.63, 2.97], [7.07, 10.21, 10.01], [6.44, 6.28, 2.83], [6.98, 9.95, 5.39], [0.42, 8.57, 9.32], [9.22, 6.74, 2.78], [2.21, 7.07, 9.54]]}}, "density": {"method": "The volume that VASP's r²SCAN+rVV10 gave after the learned potential's quench.", "known_error": "It was 4% from the measured density (root mean square) in 45 oxide glasses and dense films.", "g_per_cm3": 2.95}, "thermal_conductivity": {"method": "Calculated by the harmonic theory of Allen and Feldman, in r²SCAN+rVV10 without spin, by our plane-wave PAW DFT code. That relaxed the cell's atoms again at its volume, to 0.003 eV/Å, and found its force constants by perturbation theory, at 500 eV and Γ. They were interpolated to 4×4×4 wavevectors, with the long-ranged forces of the Born charges. A mode's diffusivity sums its couplings to the others by the heat flux, and we gave that sum's delta function a Gaussian's standard deviation of 1.8 meV, which is four spacings of the lower half of the modes. The modes have Bose–Einstein statistics, and the structure is frozen at every temperature. Anharmonicity, the long free paths of sound waves, any electrons' heat and a film's interfaces are left out.", "known_error": "It usually reads low, and it failed its check on films. For about 55 bulk oxide glasses at room temperature, it gave a median 0.8 of the measured value, and 0.65 to 1.1 for eight in ten. About a quarter of those were measured as diffusivities, which we multiplied by our own heat capacities. For 19 oxide and nitride films the median was 0.8 too, but that range was 0.5 to 1.6, and it predicted the changes between one laboratory's films no better than assuming none. In–Zn and In–Ga–Zn oxides read 0.45 to 0.75, and no oxide of Hf or Zr could be checked. Other temperatures are nearly unchecked, and the cold values can be much lower still, as Si₃N₄'s was at 100 K.", "cautions": ["Some of these results are doubtful; see the notes after them."], "at_300_k_w_per_m_k": 1.4, "along_x_y_and_z_at_300_k_w_per_m_k": [1.38, 1.46, 1.34], "by_temperature_w_per_m_k": {"100 K": 0.496, "150 K": 0.815, "200 K": 1.06, "250 K": 1.25, "300 K": 1.4, "400 K": 1.59, "500 K": 1.71, "600 K": 1.78}, "notes_on_the_results": {"cautions": ["In this cell, halving or doubling the Gaussian changes the value at 100 K by 16%."]}}, "dielectric_response": {"method": "Perturbation theory in r²SCAN+rVV10 by our DFT code, on a shifted 2×2×2 mesh, with the ions' part from the harmonic modes at Γ. One soft mode can dominate that part in a cell.", "known_error": "These weren't themselves checked against measurements. In 356 oxide cells both constants were a median 2% above those of a method in VASP, whose static constant erred by about 25% against measured oxides. That one was 1.6 to 1.8 times too high for five of nine films with much La or Zr, and only 0.4 to 0.6 of the four highest measured constants, those of Nb₂O₅, SrTa₂O₆, LaLuO₃ and a bismuth borate.", "electronic_dielectric_constant": 3.71, "static_dielectric_constant": 7.74, "mean_born_charges_e": {"N": -2.36, "O": -2.01, "Si": 3.29}}, "run_times": ["r²SCAN+rVV10 relaxation, perturbation theory with a field and Allen–Feldman sums in our DFT code (100 atoms): 336 s on 16 vCPUs (AMD EPYC)."]}